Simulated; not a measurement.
{"formula": "Ca3Al2", "space_group": "C2/c", "property": "Bader charges", "method": {"name": "r²SCAN, with Bader's analysis of the density", "program": "our DFT code", "known_error": "In our tests on over 100 crystals, our DFT code's and VASP's mean charges of an element differed by 0.01 e in the median, and by about 0.3 e at most, in perchlorates, where our DFT code's match a calculation with all the electrons."}, "notes": ["A Bader charge is not an oxidation state: in a salt it's usually smaller, and in an alloy it also counts how the atoms share the space.", "Our own script averages the atoms' charges, and gives any maximum of the density on a bond between two like atoms of a non-metal or metalloid to those atoms.", "Electrons between the atoms, as in an electride, count as an atom's unless the density has a maximum there."], "values": {"mean_charges_e": {"Ca": 1.26, "Al": -1.89}, "mean_basin_volumes_Å3": {"Ca": 17.3, "Al": 46.8}}, "structure": {"cell": {"a": 8.639, "b": 8.37, "c": 8.534, "beta": 109.32}, "sites": [["Ca", "4e", 0, 0.18, 0.25], ["Ca", "8f", 0.2044, 0.4559, 0.9734], ["Al", "8f", 0.0931, 0.2091, 0.657]], "relaxed_in": "r²SCAN", "starting_structure": "a calculated one, made by putting other elements into a structure from the Materials Project or the Crystallography Open Database and relaxing it with the learned potential PET-OMat"}, "ground_state": {"method": "r²SCAN", "program": "our DFT code", "energy_above_hull_meV_per_atom": 18, "magnetic_order": "none"}, "run_times": {"this_property": ["Our DFT code, r²SCAN single point with Bader charges (10 atoms, 288 k-points): 9 s on 16 vCPUs (AMD EPYC)."]}}